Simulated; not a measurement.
{"formula": "C8H15AlN4O8P2", "space_group": "P-1", "property": "relaxed structure and formation energy", "method": {"name": "r²SCAN+rVV10", "program": "dft", "known_error": "On molecular and organic crystals with hydrogen in our tests, none with a Hubbard U, it put 14 formation energies 0.1 eV per atom below their measured enthalpies, and made volumes 5% too small, on average. Its competing phases and elements may have used any of our builds. Put on one zero, their energies agreed within 0.13 meV per atom in nine of ten, but about one magnetic run in fifty ended in another state."}, "notes": ["The hull is built from a list of measured and predicted phases of these elements, in the same method. Most of those were relaxed by a learned potential and then loosely by DFT, which in a few left the potential's cell as it was.", "The formation energy leaves out zero-point energy, which matters with so much hydrogen, and in our tests those of compounds rich in N–H bonds lay 0.06 to 0.19 eV per atom below their measured enthalpies.", "An organic compound can lie far above the hull and still keep, since its bonds change only over high barriers.", "The groups are judged by their atoms' distances, and leave out bonds to metals.", "A label such as C1 counts that element's sites, in the structure's order.", "The formation energy is relative to fcc Al, graphite, black P (measured enthalpies usually start from red P or else from white P, which lies higher), O₂ molecules, N₂ molecules and H₂ molecules.", "Our list of phases has no other structure of this formula, so none was compared.", "The gap in r²SCAN+rVV10 is typically 20 to 30% too narrow, by our tests."], "structure": {"cell": {"a": 8.422, "b": 9.465, "c": 9.988, "alpha": 109.28, "beta": 90.65, "gamma": 105.17}, "sites": [["Al", "2i", 0.2407, 0.4901, 0.4548], ["C", "2i", 0.0548, 0.9111, 0.7754], ["C", "2i", 0.1488, 0.8938, 0.8774], ["C", "2i", 0.1722, 0.1454, 0.933], ["C", "2i", 0.2174, 0.3152, 0.0085], ["C", "2i", 0.3193, 0.1327, 0.5659], ["C", "2i", 0.3289, 0.9936, 0.5712], ["C", "2i", 0.3871, 0.7399, 0.117], ["C", "2i", 0.5082, 0.8199, 0.2452], ["P", "2i", 0.0067, 0.3913, 0.6735], ["P", "2i", 0.4983, 0.3249, 0.2961], ["O", "2i", 0.0442, 0.7656, 0.3117], ["O", "2i", 0.0955, 0.3881, 0.5378], ["O", "2i", 0.1252, 0.5194, 0.8047], ["O", "2i", 0.1444, 0.5468, 0.3345], ["O", "2i", 0.3371, 0.3534, 0.3587], ["O", "2i", 0.3781, 0.6554, 0.5769], ["O", "2i", 0.4279, 0.5516, 0.7707], ["O", "2i", 0.4616, 0.1587, 0.1938], ["N", "2i", 0.0714, 0.068, 0.8123], ["N", "2i", 0.2204, 0.0409, 0.9743], ["N", "2i", 0.4216, 0.2469, 0.6808], ["N", "2i", 0.4358, 0.0261, 0.6892], ["H", "2i", 0.0179, 0.173, 0.3207], ["H", "2i", 0.0215, 0.1256, 0.7563], ["H", "2i", 0.1532, 0.3434, 0.1042], ["H", "2i", 0.1705, 0.7901, 0.8869], ["H", "2i", 0.1825, 0.3727, 0.9395], ["H", "2i", 0.249, 0.5328, 0.7933], ["H", "2i", 0.2501, 0.161, 0.4921], ["H", "2i", 0.2626, 0.7424, 0.1459], ["H", "2i", 0.2688, 0.8767, 0.5013], ["H", "2i", 0.3069, 0.0744, 0.063], ["H", "2i", 0.3498, 0.3607, 0.0436], ["H", "2i", 0.4178, 0.7963, 0.0375], ["H", "2i", 0.3875, 0.6188, 0.0695], ["H", "2i", 0.4354, 0.3662, 0.7107], ["H", "2i", 0.4709, 0.9466, 0.7266]], "relaxed_in": "r²SCAN+rVV10", "before_relaxation": {"source": "a measured one from the Crystallography Open Database", "space_group": "P-1", "cell": {"a": 8.479, "b": 9.523, "c": 10.361, "alpha": 108.81, "beta": 92.17, "gamma": 105.56}, "sites": [["Al", "2i", 0.2416, 0.4914, 0.4583], ["C", "2i", 0.0587, 0.9214, 0.7776], ["C", "2i", 0.1539, 0.9073, 0.8776], ["C", "2i", 0.1639, 0.1543, 0.9336], ["C", "2i", 0.2026, 0.3231, 0.0071], ["C", "2i", 0.3248, 0.1358, 0.5774], ["C", "2i", 0.3371, 0.9979, 0.5777], ["C", "2i", 0.3719, 0.7426, 0.1187], ["C", "2i", 0.4953, 0.8203, 0.2432], ["P", "2i", 0.0114, 0.3884, 0.663], ["P", "2i", 0.4896, 0.3285, 0.2982], ["O", "2i", 0.0378, 0.7655, 0.3203], ["O", "2i", 0.1004, 0.3848, 0.5354], ["O", "2i", 0.1283, 0.5182, 0.7906], ["O", "2i", 0.1396, 0.5548, 0.3506], ["O", "2i", 0.3338, 0.3618, 0.3576], ["O", "2i", 0.385, 0.6511, 0.5785], ["O", "2i", 0.4354, 0.5531, 0.7692], ["O", "2i", 0.4446, 0.1622, 0.2026], ["N", "2i", 0.0669, 0.0751, 0.8141], ["N", "2i", 0.2185, 0.0541, 0.9745], ["N", "2i", 0.4311, 0.2482, 0.6895], ["N", "2i", 0.4482, 0.028, 0.6902], ["H", "2i", 0.0012, 0.1585, 0.3013], ["H", "2i", 0.0171, 0.1142, 0.767], ["H", "2i", 0.124, 0.3424, 0.0699], ["H", "2i", 0.1722, 0.8163, 0.8806], ["H", "2i", 0.1971, 0.3744, 0.9418], ["H", "2i", 0.2346, 0.5175, 0.7794], ["H", "2i", 0.2578, 0.1523, 0.514], ["H", "2i", 0.2664, 0.6997, 0.1436], ["H", "2i", 0.2809, 0.9008, 0.5139], ["H", "2i", 0.2833, 0.0773, 0.049], ["H", "2i", 0.3118, 0.3622, 0.0575], ["H", "2i", 0.3634, 0.8166, 0.0762], ["H", "2i", 0.4053, 0.6607, 0.0553], ["H", "2i", 0.4473, 0.3466, 0.7123], ["H", "2i", 0.4768, 0.9588, 0.7139]]}}, "values": {"formation_energy_eV_per_atom": -0.892, "energy_above_hull_meV_per_atom": 117, "cohesive_energy_eV_per_atom": 4.83, "band_gap_eV": 4.85, "gap_is_direct": true, "least_direct_gap_eV": 4.85, "density_g_per_cm3": 1.77, "volume_Å3_per_atom": 9.49, "magnetic_order": "none", "covalent_groups_of_non_metals_per_formula_unit": {"C4H7N2": 2, "HPO4": 1, "PO4": 1}, "dimensions_of_bonding": 1, "is_polar": false, "nearest_neighbours_Å": {"O–H": 1.03, "N–H": 1.04, "C–H": 1.08, "C–N": 1.33, "P–O": 1.49, "Al–O": 1.73}, "neighbours": {"Al": "4 O (1 at 1.73, 2 at 1.74 and 1 at 1.75 Å) [AlO₄ tetrahedron, angles 104 to 113°]", "C1, C2, C5 and C6": "1 H at 1.08 Å, 1 C at 1.36 Å and 1 N at 1.37 to 1.38 Å (C–C–N 107°)", "C3 and C8": "2 N at 1.33 to 1.34 Å (107 to 108° apart) and 1 C at 1.47 to 1.48 Å", "C4 and C7": "3 H at 1.09 to 1.10 Å and 1 C at 1.47 to 1.48 Å", "P1 and P2": "4 O at 1.49 to 1.57 Å", "O1 and O8": "1 P at 1.49 to 1.51 Å", "O2, O4, O5 and O6": "1 P at 1.55 to 1.56 Å and 1 Al at 1.73 to 1.75 Å (P–O–Al 131 to 147°)", "O3": "1 H at 1.03 Å and 1 P at 1.57 Å", "O7": "1 H at 1.50 Å (bonded to another atom) and 1 P at 1.53 Å", "N1, N2, N3 and N4": "1 H at 1.04 to 1.05 Å and 2 C at 1.33 to 1.38 Å (C–N–C 109 to 110°)", "H1, H3, H4, H5, H7, H8, H9, H11, H12 and H13": "1 C at 1.08 to 1.10 Å", "H2, H10, H14 and H15": "1 N at 1.04 to 1.05 Å, facing 1 O at 1.61 to 1.68 Å (N–H···O 168 to 172°)", "H6": "1 O at 1.03 Å, facing 1 O at 1.50 Å (O–H···O 178°)"}, "lowest_mixture_of_other_formulas": [{"formula": "(NH4)3Al2(PO4)3", "space_group": "C2/c", "share_of_atoms": 0.421, "formation_energy_eV_per_atom": -1.709, "structure_is_from": "the Materials Project"}, {"formula": "(NH4)7(HPO4)2(PO4)", "space_group": "P2_1", "share_of_atoms": 0.228, "formation_energy_eV_per_atom": -1.047, "structure_is_from": "the Materials Project"}, {"formula": "C", "share_of_atoms": 0.21}, {"formula": "NH3", "space_group": "P2_13", "share_of_atoms": 0.14, "formation_energy_eV_per_atom": -0.365, "structure_is_from": "the Materials Project"}], "energy_above_that_mixture_meV_per_atom": 117}, "measured": ["Measured at 298 K: a = 8.479 Å, b = 9.523 Å, c = 10.361 Å, α = 108.81°, β = 92.17° and γ = 105.56° (Acta Crystallographica C, 2004; COD 2014213). The relaxed volume is 4.6% smaller. In the measured cell, the relaxed fractional coordinates put every atom but H within 0.18 Å of its measured place, and every H within 0.65 Å. A measured place of H is often rough, above all where it was found with X-rays, which hardly see H and put it too near the atom that it is bonded to."], "notes_on_the_results": {"notes": ["DFT reaches this structure both by itself and after a learned potential has taken the relaxation's first steps. No distortion of lower symmetry was looked for, except any that an order of spins or orbitals brings, so the crystal may be unstable against one.", "Through its 4 O, Al shares corners with 4 P. Through its 4 O, each P shares corners with 2 Al. That count leaves out C and N.", "The strongest bonds, judged by their lengths, form chains and separate C₄H₇N₂ groups, and the shortest contact between those is O–H at 1.61 Å. Between atoms other than H it is O–N at 2.65 Å.", "No moments survive from a start with parallel spins.", "The band gap is direct, at the zone-boundary point k = (0, 0, 0.5). The valence bands are as high at the zone-boundary point k = (0.5, −0.5, 0), to within 0.01 eV. Here k is in the reciprocal axes of the conventional cell."]}, "run_times": {"relaxation_and_ground_state": ["The learned potential PET-MAD, first guess at the structure, which DFT may not use (76 atoms): 42 s on 4 vCPUs (AMD EPYC).", "r²SCAN+rVV10 single point, 2 runs (76 atoms, 18 k-points, spin-polarised): 22 to 26 s each on 16 vCPUs (AMD EPYC).", "r²SCAN+rVV10 relaxation, 3 runs (76 atoms): from 30 s (8 k-points, 11 steps) to 56 s (18 k-points, 13 steps) on 16 vCPUs (AMD EPYC), summing to 2.0 min.", "r²SCAN+rVV10 single point with band energies, 2 runs (76 atoms, 18 k-points): 21 s (bands at 22 k-points) and 66 s (bands at 70 k-points) on 16 vCPUs.", "Together these used 71 vCPU-minutes."]}}